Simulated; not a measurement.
{"material": "amorphous Si₅₃Sc₂₇Al₂₀ oxide", "family": "silicate, aluminate and oxynitride glasses", "design": {"Al": 20, "Mg": 0, "Sr": 0, "La": 0, "Y": 0, "Sc": 27, "Ta": 0, "Ti": 0, "nitrogen": 0}, "nominal_atomic_percent": {"Si": 19.17, "Sc": 9.77, "Al": 7.23, "O": 63.83}, "method": "A learned potential (a NEP fitted to r²SCAN) cooled 16 melts of about 400 atoms from 3784 K at 7 K/ps in LAMMPS. Anions were kept from pairing in the melts, and any percentage of N in the name is of the anions. The densities and neighbours are the potential's, at 300 K, over the 16 that stayed amorphous. The mean coordination counts the anions around a cation, which lie within 2.4 Å of Al, 2.75 Å of Sc and 2.1 Å of Si. The neighbours are counted in the same way. The rest are means over small cells, which the potential quenched faster. r²SCAN in the DFT code relaxed the atoms without spin, in a cell whose volume the potential had set, and HSE06 was run on the result. A gap lies between a cell's highest filled and lowest empty levels at Γ, so tail and defect states count. The formation energy is from the elements' crystals and O₂ and N₂ molecules, with no correction. The quench is many orders of magnitude faster than any real melt's, and the glass has no hydrogen or pores, so a deposited film may be denser or lighter. This composition may crystallise or unmix when it is really melted.", "check_against_measurements": {"summary": "This method's density was compared with 56 measurements on bulk silicate, aluminate and oxynitride glasses, of which 23 were new after the potential's last refit. It was 4% low on average and 11% low at worst, in the only glass with Ta, and a change between two glasses was off by 3.7% (root mean square). Only one glass had Ti, and every one with nitrogen also had Mg, Sr, Sc, Y or La. The number density is the same quantity over the known mean mass, so it has the same errors. No deposited film was compared, and nor was any gap, formation energy or coordination number.", "properties": {"density": {"bar": "met", "least_change_taken_as_resolved": "8%"}, "number density": {"bar": "met", "least_change_taken_as_resolved": "8%"}}}, "density_g_per_cm3": {"mean": 2.68, "standard_error": 0.01}, "atoms_per_nm3": {"mean": 73.578, "standard_error": 0.264}, "mean_coordination": {"mean": 4.472, "standard_error": 0.01}, "formation_energy_ev_per_atom": {"mean": -3.148, "standard_error": 0.004}, "r2scan_gap_ev": {"mean": 4.339, "standard_error": 0.077}, "hse06_gap_ev": {"mean": 5.734, "standard_error": 0.07}, "each_glass_density_g_per_cm3": [2.713, 2.753, 2.604, 2.614, 2.692, 2.679, 2.688, 2.663, 2.632, 2.687, 2.687, 2.706, 2.684, 2.661, 2.717, 2.703], "neighbours": {"Al": {"O": {"number": 4.19, "distance_angstrom": 1.791}}, "Sc": {"O": {"number": 5.602, "distance_angstrom": 2.158}}, "Si": {"O": {"number": 4.002, "distance_angstrom": 1.631}}}, "small_cells": {"asked": 6, "relaxed": 6, "with_hse06": 6, "whose_relaxation_ended_early": 0, "with_crystalline_order": 0}, "run_times": ["a learned potential's quench at 7 K/ps in LAMMPS, 4 melts to a run, 4 runs (398 to 401 atoms): 4,058 to 4,249 s each on 4 vCPUs (AMD EPYC).", "a learned potential's quench of 6 small cells in LAMMPS (80 atoms): 192 s on 4 vCPUs (AMD EPYC).", "r²SCAN relaxation, 6 runs (80 to 83 atoms): 35 to 59 s each on 16 vCPUs (AMD EPYC).", "r²SCAN single point, 6 runs (80 to 83 atoms): 6 to 14 s each on 16 vCPUs (AMD EPYC).", "HSE06 single point, 6 runs (80 to 83 atoms): 14 to 25 s each on 16 vCPUs (AMD EPYC)."]}